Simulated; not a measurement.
{"formula": "La3CoAl3Sn2", "space_group": "P-62m", "property": "Mössbauer parameters", "of": {"nucleus": "119Sn"}, "method": {"name": "r²SCAN", "program": "dft", "known_error": "In our tests its isomer shifts missed 27 measured ones by 0.12 mm/s on average, and its splittings were typically a quarter off, and too large for tin(II)."}, "notes": ["The parameters are for atoms at rest. Velocities are for the γ ray of 23.87 keV. The splitting has the sign of eQVzz, for the excited level's tabulated quadrupole moment Q of −132 mb (Stone, IAEA, INDC(NDS)-0833, 2021).", "The hyperfine field rests on the calculated magnetic order, leaves out its orbital and dipolar parts, and isn't given as a value. At Sb in Pd₂MnSb it was 15% too large (Phys. Rev. C 13, OSTI 7362589).", "The isomer shift is against CaSnO₃ or SnO₂, from the density at the nucleus by a straight line that is fitted to the measured shifts of 27 sites. How well it ranks similar crystals hasn't been tested.", "Spin–orbit coupling is left out, which can move the gradients at and beside Sn. In our tests it moved some heavy elements' by next to nothing, and Bi's in Bi₂Se₃ by over half.", "The gradients are those of the magnetic state, whose order, uneven filling of the orbitals or slight distortion can give a site a gradient or an asymmetry that the structure's symmetry forbids.", "The remaining notes are on the crystal's structure and ground state.", "r²SCAN puts the magnetic metals Cr, Fe and Co too low in energy beside many of their compounds, so one that has been made can seem unstable, most of all where that element is among its competing phases.", "r²SCAN can give a metal moments that are too large, or that the real one lacks, and can choose the wrong order."], "caution": "The crystal's structure or ground state is in some doubt; see the notes after the results.", "values": {"sites": {"Sn": {"isomer_shift_mm_per_s": 1.95, "quadrupole_splitting_mm_per_s": 1.59, "Vzz_1e21_V_per_m2": -19.2, "asymmetry": 0.05, "Vzz_axis": "along c", "contact_hyperfine_field_T": null}}}, "structure": {"cell": {"a": 7.535, "c": 4.501}, "sites": [["La", "3f", 0.3832, 0, 0], ["Co", "1a", 0, 0, 0], ["Al", "3g", 0.7888, 0, 0.5], ["Sn", "2d", "1/3", "2/3", 0.5]], "relaxed_in": "r²SCAN", "starting_structure": "a calculated one from the Alexandria database"}, "ground_state": {"method": "r²SCAN", "program": "dft", "energy_above_hull_meV_per_atom": 121, "magnetic_order": "antiferromagnetic"}, "notes_on_the_results": {"notes": ["At Sn the calculation gives a contact hyperfine field of size 2.0 to 3.5 T.", "By Löwdin's projections, Sn's valence shell holds 1.30 s and 2.94 p electrons, of which the p orbital along the axis of Vzz holds 1.11 electrons, and the two across it 0.92 each on average. These counts move charge from anions to cations, so they compare only between sites with like neighbours, and to about 0.03 electron. In our tests an imbalance of under 0.2 electron followed the gradient poorly. In a few test crystals an s electron was worth about +3.6 mm/s of shift, and a p electron −0.4.", "The remaining notes are on the crystal's structure and ground state.", "In its magnetic order, a distortion shifts atoms by up to 0.06 Å, which is averaged out in the structure that is given."]}, "run_times": {"this_property": ["r²SCAN single point with electric field gradients, 2 runs (36 atoms, spin-polarised): 4.6 min (72 k-points) and 8.1 min (128 k-points) on 16 vCPUs (Intel Xeon).", "r²SCAN single point (36 atoms, 144 k-points, spin-polarised): 4.0 min on 16 vCPUs (AMD EPYC).", "Together these used 4.5 vCPU-hours."]}}